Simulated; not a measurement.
{"formula": "LiCoPdF6", "space_group": "P4_2nm", "property": "magnetic ground state among collinear orders", "method": {"name": "r²SCAN+U (U = 2.3 eV on Co)", "program": "dft", "known_error": "On oxides and halides with a U in our tests, it told rightly whether a magnet has a net moment or is an antiferromagnet in 158 of 184, missed measured ordered moments by 0.3 μB on average, and gave an order to 10 of 11 that really have none. Its competing phases and elements may have used any of our builds. Put on one zero, their energies agreed within 0.13 meV per atom in nine of ten, but about one magnetic run in fifty ended in another state."}, "notes": ["The moments are spins alone, and a site's is that within a sphere whose radius is about 0.4 of its atom's shortest bond.", "A label such as F1 counts that element's sites, in the structure's order."], "caution": "Some of these results are doubtful; see the notes after them.", "values": {"magnetic_order": "antiferromagnetic", "kind_of_order_is_decided_in_this_method": true, "net_moment_μB_per_formula_unit": 0.0, "site_moments_μB": {"Co": [2.61, -2.61], "Pd": [0.65, -0.65], "F1": [0.04, -0.04], "F3": [0.04, -0.04]}, "list_of_orders": [{"order": "the ground state's order (spins opposed in all of the Co–Pd pairs at 3.19 Å, half at 3.64 Å, all of the Co–Co pairs at 4.61 Å and none of the Co–Pd pairs at 6.44 Å)", "energy_meV_per_magnetic_atom": -9.1}, {"order": "spins opposed in all of the Co–Pd pairs at 3.19 Å, half at 3.64 Å, half of the Co–Co pairs at 4.61 Å and all of the Co–Pd pairs at 6.44 Å", "energy_meV_per_magnetic_atom": -6.8}, {"order": "Co opposed to Pd (spins opposed in all of the Co–Pd pairs at 3.19 Å, all at 3.64 Å, none of the Co–Co pairs at 4.61 Å and all of the Co–Pd pairs at 6.44 Å)", "energy_meV_per_magnetic_atom": -6.2}, {"order": "parallel spins", "energy_meV_per_magnetic_atom": 0}]}, "structure": {"cell": {"a": 4.608, "c": 9.648}, "sites": [["Li", "2a", 0, 0, 0], ["Co", "2a", 0, 0, 0.3412], ["Pd", "2a", 0, 0, 0.6724], ["F", "4c", 0.1987, 0.1987, 0.5027], ["F", "4c", 0.201, 0.201, 0.1728], ["F", "4c", 0.1991, 0.1991, 0.8415]], "relaxed_in": "r²SCAN+U (U = 2.3 eV on Co)", "starting_structure": "a calculated one from the Alexandria database"}, "ground_state": {"method": "r²SCAN+U", "program": "dft", "energy_above_hull_meV_per_atom": 18}, "notes_on_the_results": {"notes": ["By their coarse meshes of k-points, the list's energies can be several meV off.", "Spins are opposed in all of the Co–Pd pairs at 3.19 Å and in half at 3.64 Å.", "This is the lowest state found from 15 collinear starts. The list's distances and energies, per Co or Pd atom, are from rougher runs with fewer k-points, on the structure relaxed from parallel spins. With the two compared states relaxed and with the full k-points, this state lies 10.2 meV per Co or Pd atom below parallel spins. The list leaves out further states, from −5.6 up.", "The electrons with a U may settle in several states, and this is the lowest that a search found in this cell.", "The crystal has moments on Pd, which has no U, and in our tests on such compounds the gap in r²SCAN+U was typically a third of HSE06's."]}}